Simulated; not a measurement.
{"formula": "GaN", "space_group": "P6_3mc", "property": "the optical frequencies, with the atoms that move in each", "method": {"name": "lattice dynamics at Γ, starting from the crystal as relaxed in r²SCAN0", "program": "our DFT code", "run_in": "r²SCAN0", "as_run": ["Our DFT code calculated the vibrations at Γ by perturbation theory in r²SCAN0, for the relaxed crystal."], "in_general": "The harmonic frequencies at the zone centre of the primitive cell are calculated in the ground state's own method and magnetic order, for a metal or an insulator. They leave out the longitudinal shift, anharmonicity and the rest of the zone, so they can't show that a crystal is stable. Against 15 or more crystals' measurements, r²SCAN's and HSE06's highest frequency was typically 2 or 3% off, more if soft. Our DFT code gives the force constants, or VASP the forces on displaced atoms, from which our own scripts take them. The scripts impose the crystal's symmetry and the acoustic sum rule, and find the modes."}, "notes": ["Our DFT code calculated the vibrations at Γ by perturbation theory in r²SCAN0, for the relaxed crystal."], "values": {"lowest_optical_vibration_at_Γ_in_cm⁻¹": 149, "highest_vibration_at_Γ_without_the_longitudinal_shift_in_cm⁻¹": 732}, "structure": {"cell": {"a": 3.166, "c": 5.147}, "sites": [["Ga", "2b", "1/3", "2/3", 0], ["N", "2b", "1/3", "2/3", 0.3772]], "relaxed_in": "r²SCAN0", "starting_structure": "a calculated one from the Materials Project"}, "notes_on_the_results": {"notes": ["Optical vibrations at Γ in cm⁻¹, each with the element that has the largest share of its kinetic energy: 149 (×2, 89% Ga), 347 (100% Ga), 548 (83% N), 575 (×2, 83% N), 587 (×2, 89% N), 732 (100% N). In a polar crystal these are the transverse frequencies.", "Each element's frequency in cm⁻¹, if one of its atoms moved in every primitive cell, all in step, with the other atoms held, as a root mean square over sites and directions: Ga 258 and N 570. That leaves out the forces between an atom and its own copies, the nearest 3.2 Å away, so an atom that moved alone could be far faster. The root mean square of all the frequencies at Γ, with the three acoustic ones as zero, is 443 cm⁻¹."]}, "run_times": {"this_calculation": ["Our DFT code, r²SCAN0 DFPT Γ-point phonons with their ground state (4 atoms, 486 k-points): 9.6 min on 16 vCPUs (Intel Xeon)."]}}